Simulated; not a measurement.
{"material": "TiN(001) on NaCl(110) (rock salt structure)", "family": "metal films on oxides and halides", "design": {"metal": "TiN(001)", "substrate": "NaCl(110)"}, "interface": "TiN(001) on NaCl(110) (rock salt structure)", "metal_structure": "rock salt", "model": "A clean film on a clean face, at 0 K. It is strained to a common cell with at least six of its atoms to a layer, and never to a smaller one or a multiple of that, even where the two lattices match, so it usually meets the face at many different sites. The work of adhesion is the work to part them, or twice the metal's surface energy if that is less. The contact angle follows from it by the Young–Dupré equation.", "method": "r²SCAN+rVV10 with PAW at 450 eV, in the DFT code. The learned potential PET-MAD searched for the face's reconstruction and the film's placing, and DFT relaxed the lowest that it found, with the ceramic's lower half held and the film's outer layers rigid. There is no dipole correction. Each material's crystal and surface energy, and an insulator's band edges, were calculated once beforehand, and aren't among this design's timed runs.", "check_against_measurements": {"summary": "The work of adhesion was compared with published wetting, mostly read at second hand (Harding 1970, Ogino 1973, Li 1992, Gladkikh 2015, and others). Nearly all is of liquid drops, whose works were divided by 0.78, the median ratio of the liquids' measured tensions to the calculated surface energies. On 46 pairs, changes were 0.73 J/m² off, against 0.84 for predicting none, but changes of substrate alone were no better than predicting none, and Fe, Co and Ni on silica came out about 1 J/m² too low. So the least change is supported only for a change of metal. A single contact angle, fitted to all pairs, does better, at 0.60. Pairs that reacted in the laboratory were left out, though some are allowed here, such as Ti on MgO. The angle was not scored, and the height and the barrier are unchecked. Three pairs that were found later, on Y₂O₃ and BaTiO₃, were missed by 0.4 to 0.6 J/m², and leave those figures nearly as they are. Only 16 of the listed crystals were compared, so the rest are unchecked, as are films of Sb, Bi and compounds.", "properties": {"work of adhesion": {"bar": "missed, with an error in a change of 0.73 J/m² where at most 0.45 was allowed, and 73% of signs right where 80% were needed", "least_change_taken_as_resolved": "0.8 J/m²"}}, "failed": {"a work of adhesion's change between two substrates": "an error in a change of 0.68 J/m², against a bar of 0.45 and 0.60 for predicting no change"}}, "known_limit": "The work to part is the strained film's, while the metal's surface energy is the unstrained one. The contact angle, the cap on the work of adhesion and any interface energy therefore mix the two, and may be biased where the strain changes the film's area by over 5%, as it does in this cell. The size of that bias wasn't calculated.", "warnings": ["The film is perfectly ordered, and none of its elements is let gather at a face. Its contact angle is only formal."], "work_of_adhesion_J_per_m2": 0.4, "work_to_part_J_per_m2": 0.4, "work_to_part_before_sides_relax_J_per_m2": 0.46, "work_to_part_by_PET_MAD_J_per_m2": 0.25, "given_back_as_sides_relax_J_per_m2": {"film": 0.05, "ceramic": 0.01}, "contact_angle_degrees": 141, "metal_surface_energy_J_per_m2": 1.78, "ceramic_surface_energy_mean_of_both_faces_J_per_m2": 0.47, "first_layer_above_highest_ceramic_atom_angstrom": 2.87, "first_layer_to_nearest_ceramic_atom": {"N–Na": {"least_angstrom": 3.21, "mean_angstrom": 3.48, "film_atoms": 8, "film_atoms_near_the_least": 6, "near_means_within_angstrom": 0.35}, "N–Cl": {"least_angstrom": 3.27, "mean_angstrom": 3.38, "film_atoms": 8, "film_atoms_near_the_least": 8, "near_means_within_angstrom": 0.35}, "Ti–Na": {"least_angstrom": 3.23, "mean_angstrom": 3.79, "film_atoms": 8, "film_atoms_near_the_least": 4, "near_means_within_angstrom": 0.35}, "Ti–Cl": {"least_angstrom": 2.87, "mean_angstrom": 3.71, "film_atoms": 8, "film_atoms_near_the_least": 2, "near_means_within_angstrom": 0.35}}, "in_the_top_angstrom_of_a_cell_of_the_bare_face": "1 Cl and 1 Na", "area_angstrom2": 65.7, "film_principal_strains": [-0.0118, -0.0683], "angle_as_laid_between_film_shortest_in_plane_bond_and_face_shortest_repeat_degrees": 43.3, "k_mesh": [5, 2, 1], "electron_barrier_with_HSE06_edges_eV": 1.56, "ceramic_HSE06_gap_on_its_mesh_eV": 6.65, "barrier_range_over_the_middle_atoms_eV": 0.3, "barrier_definition": "The bulk's HSE06 conduction edge, lined up on the electrostatic potential at the slab's middle atoms, less the slab's r²SCAN+rVV10 Fermi level. The range is the span of those atoms' line-ups. That span is between single sites of a thin, relaxed slab, and isn't the mean's error. In 173 test designs the innermost atoms alone moved the mean by at most about 0.25 eV.", "bulk_HSE06_and_r2SCAN_edges_seconds_on_16_CPUs": 3, "structure_relaxed_by_PET_MAD": {"cell_angstrom": [[0.0, 5.567, 0.0], [-11.81, 0.0, 0.0], [0.0, 0.0, 28.373]], "elements": ["Na", "Na", "Na", "Cl", "Cl", "Cl", "Na", "Na", "Na", "Cl", "Cl", "Cl", "Na", "Na", "Na", "Cl", "Cl", "Cl", "Na", "Na", "Na", "Cl", "Cl", "Cl", "Na", "Na", "Na", "Cl", "Cl", "Cl", "Ti", "Ti", "Ti", "Ti", "Ti", "Ti", "Ti", "Ti", "N", "N", "N", "N", "N", "N", "N", "N", "Ti", "Ti", "Ti", "Ti", "Ti", "Ti", "Ti", "Ti", "N", "N", "N", "N", "N", "N", "N", "N", "Ti", "Ti", "Ti", "Ti", "Ti", "Ti", "Ti", "Ti", "N", "N", "N", "N", "N", "N", "N", "N", "Ti", "Ti", "Ti", "Ti", "Ti", "Ti", "Ti", "Ti", "N", "N", "N", "N", "N", "N", "N", "N"], "positions_angstrom": [[-5.91, 2.788, 5.679], [-1.974, 2.788, 5.679], [-9.847, 2.788, 5.679], [-5.898, 5.567, 5.5], [-1.961, 5.567, 5.5], [-9.835, 5.567, 5.5], [-7.864, 0.002, 7.423], [-3.927, 0.002, 7.423], [-11.8, 0.002, 7.423], [-7.873, 2.784, 7.505], [-3.937, 2.784, 7.505], [-0.0, 2.784, 7.505], [-5.905, 2.784, 9.481], [-1.968, 2.784, 9.481], [-9.842, 2.784, 9.481], [-5.905, 0.0, 9.481], [-1.968, 0.0, 9.481], [-9.842, 0.0, 9.481], [-7.881, -0.01, 11.448], [-3.944, -0.003, 11.464], [0.001, -0.002, 11.455], [-7.871, 2.772, 11.459], [-3.942, 2.779, 11.489], [0.002, 2.78, 11.482], [-5.904, 2.769, 13.274], [-1.973, 2.797, 13.315], [-9.836, 2.774, 13.254], [-6.038, 5.541, 13.541], [-1.95, 5.567, 13.416], [-9.761, 5.545, 13.563], [-9.489, 5.478, 16.437], [-6.517, 5.477, 16.456], [-3.569, 5.477, 16.546], [-12.443, 5.477, 16.538], [-9.478, 8.261, 16.618], [-6.532, 8.261, 16.619], [-3.577, 8.26, 16.617], [-12.428, 8.261, 16.62], [-8.002, 6.884, 16.36], [-5.043, 6.886, 16.376], [-2.1, 6.887, 16.389], [-10.964, 6.885, 16.371], [-8.003, 4.074, 16.348], [-5.044, 4.069, 16.363], [-2.099, 4.068, 16.37], [-10.963, 4.071, 16.359], [-10.952, 6.858, 18.609], [-8.008, 6.854, 18.598], [-5.06, 6.859, 18.613], [-2.101, 6.862, 18.623], [-10.952, 4.096, 18.606], [-8.007, 4.1, 18.595], [-5.06, 4.094, 18.61], [-2.1, 4.091, 18.62], [-9.479, 5.476, 18.559], [-6.53, 5.476, 18.564], [-3.577, 5.476, 18.592], [-12.431, 5.476, 18.589], [-9.478, 8.26, 18.613], [-6.533, 8.26, 18.614], [-3.579, 8.26, 18.618], [-12.429, 8.26, 18.618], [-9.482, 5.477, 20.761], [-6.529, 5.477, 20.761], [-3.577, 5.477, 20.761], [-12.434, 5.477, 20.761], [-9.482, 8.261, 20.761], [-6.529, 8.261, 20.761], [-3.577, 8.261, 20.761], [-12.434, 8.261, 20.761], [-8.005, 6.869, 20.761], [-5.053, 6.869, 20.761], [-2.101, 6.869, 20.761], [-10.958, 6.869, 20.761], [-8.005, 4.085, 20.761], [-5.053, 4.085, 20.761], [-2.101, 4.085, 20.761], [-10.958, 4.085, 20.761], [-10.958, 6.869, 22.873], [-8.005, 6.869, 22.873], [-5.053, 6.869, 22.873], [-2.1, 6.869, 22.873], [-10.958, 4.085, 22.873], [-8.005, 4.085, 22.873], [-5.053, 4.085, 22.873], [-2.1, 4.085, 22.873], [-9.482, 5.477, 22.873], [-6.529, 5.477, 22.873], [-3.577, 5.477, 22.873], [-12.434, 5.477, 22.873], [-9.482, 8.261, 22.873], [-6.529, 8.261, 22.873], [-3.577, 8.261, 22.873], [-12.434, 8.261, 22.873]]}, "structure_relaxed_by_DFT": {"cell_angstrom": [[0.0, 5.567, 0.0], [-11.81, 0.0, 0.0], [0.0, 0.0, 28.373]], "elements": ["Na", "Na", "Na", "Cl", "Cl", "Cl", "Na", "Na", "Na", "Cl", "Cl", "Cl", "Na", "Na", "Na", "Cl", "Cl", "Cl", "Na", "Na", "Na", "Cl", "Cl", "Cl", "Na", "Na", "Na", "Cl", "Cl", "Cl", "Ti", "Ti", "Ti", "Ti", "Ti", "Ti", "Ti", "Ti", "N", "N", "N", "N", "N", "N", "N", "N", "Ti", "Ti", "Ti", "Ti", "Ti", "Ti", "Ti", "Ti", "N", "N", "N", "N", "N", "N", "N", "N", "Ti", "Ti", "Ti", "Ti", "Ti", "Ti", "Ti", "Ti", "N", "N", "N", "N", "N", "N", "N", "N", "Ti", "Ti", "Ti", "Ti", "Ti", "Ti", "Ti", "Ti", "N", "N", "N", "N", "N", "N", "N", "N"], "positions_angstrom": [[-5.91, 2.788, 5.679], [-1.974, 2.788, 5.679], [-9.847, 2.788, 5.679], [-5.898, 5.567, 5.5], [-1.961, 5.567, 5.5], [-9.835, 5.567, 5.5], [-7.864, 0.002, 7.423], [-3.927, 0.002, 7.423], [-11.8, 0.002, 7.423], [-7.873, 2.784, 7.505], [-3.937, 2.784, 7.505], [-0.0, 2.784, 7.505], [-5.905, 2.784, 9.481], [-1.968, 2.784, 9.481], [-9.842, 2.784, 9.481], [-5.905, 0.0, 9.481], [-1.968, 0.0, 9.481], [-9.842, 0.0, 9.481], [-7.881, -0.006, 11.52], [-3.956, -0.002, 11.535], [0.025, -0.003, 11.517], [-7.874, 2.777, 11.47], [-3.944, 2.781, 11.486], [0.007, 2.78, 11.476], [-5.885, 2.786, 13.362], [-1.974, 2.795, 13.396], [-9.857, 2.783, 13.341], [-6.015, 5.556, 13.516], [-1.937, 5.566, 13.376], [-9.769, 5.553, 13.545], [-9.487, 5.479, 16.401], [-6.518, 5.479, 16.415], [-3.569, 5.478, 16.484], [-12.444, 5.478, 16.472], [-9.476, 8.261, 16.55], [-6.535, 8.261, 16.548], [-3.58, 8.261, 16.54], [-12.426, 8.261, 16.543], [-8.003, 6.879, 16.333], [-5.046, 6.88, 16.355], [-2.101, 6.88, 16.364], [-10.963, 6.879, 16.348], [-8.004, 4.077, 16.32], [-5.048, 4.075, 16.337], [-2.1, 4.074, 16.341], [-10.961, 4.076, 16.332], [-10.953, 6.858, 18.541], [-8.005, 6.855, 18.533], [-5.056, 6.86, 18.544], [-2.099, 6.862, 18.551], [-10.953, 4.097, 18.537], [-8.005, 4.1, 18.529], [-5.056, 4.096, 18.541], [-2.099, 4.093, 18.547], [-9.48, 5.478, 18.532], [-6.529, 5.478, 18.535], [-3.577, 5.478, 18.552], [-12.432, 5.478, 18.549], [-9.478, 8.262, 18.562], [-6.531, 8.262, 18.562], [-3.578, 8.262, 18.558], [-12.43, 8.262, 18.56], [-9.481, 5.478, 20.719], [-6.528, 5.478, 20.719], [-3.576, 5.478, 20.719], [-12.433, 5.478, 20.719], [-9.481, 8.261, 20.719], [-6.528, 8.261, 20.719], [-3.576, 8.261, 20.719], [-12.433, 8.261, 20.719], [-8.004, 6.869, 20.72], [-5.052, 6.869, 20.72], [-2.1, 6.869, 20.72], [-10.957, 6.869, 20.72], [-8.004, 4.086, 20.72], [-5.052, 4.086, 20.72], [-2.1, 4.086, 20.72], [-10.957, 4.086, 20.72], [-10.957, 6.869, 22.832], [-8.004, 6.869, 22.832], [-5.052, 6.869, 22.832], [-2.1, 6.869, 22.832], [-10.957, 4.086, 22.832], [-8.004, 4.086, 22.832], [-5.052, 4.086, 22.832], [-2.1, 4.086, 22.832], [-9.481, 5.478, 22.832], [-6.528, 5.478, 22.832], [-3.576, 5.478, 22.832], [-12.433, 5.478, 22.832], [-9.481, 8.261, 22.832], [-6.528, 8.261, 22.832], [-3.576, 8.261, 22.832], [-12.433, 8.261, 22.832]]}, "run_times": ["search of a film's placings with PET-MAD (94 atoms): 85 s on 16 vCPUs (AMD EPYC).", "r²SCAN+rVV10 relaxation of a slab, 5 runs (30 to 94 atoms): 39 to 191 s each on 16 vCPUs (Intel Xeon).", "r²SCAN+rVV10 levels of a slab (94 atoms): 121 s on 16 vCPUs (Intel Xeon)."]}